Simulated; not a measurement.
{"formula": "Na2SrCoV2O8", "space_group": "P2_1/c", "property": "refractive index and optical absorption", "method": {"name": "r²SCAN+U by independent particles, moved to HSE06's gap, without excitons, local fields, phonons or spin–orbit coupling", "program": "dft", "known_error": "We have no test on magnets, and in our tests on 54 other crystals with direct gaps over 1.2 eV, it missed the refractive index measured below the gap by 3% on average."}, "notes": ["In a magnet one shift for all transitions is crude, and those within an ion's own shell, which colour many such crystals, are missing.", "The onsets share the error of HSE06's gap. In our tests on 44 magnetic insulators of 3d metals, HSE06 missed the measured gap, mostly an edge of absorption, by 0.7 eV on average, and was usually too wide.", "The remaining notes are on the crystal's structure and ground state.", "In our tests on oxides, the gap in r²SCAN with a U missed measured ones by 0.5 eV on average, and was about as often too wide as too narrow.", "r²SCAN+U can choose the wrong magnetic order, or give one to a crystal that really has none."], "caution": "The crystal's structure or ground state is in some doubt; see the notes after the results.", "structure": {"cell": {"a": 13.637, "b": 5.474, "c": 9.556, "beta": 89.85}, "sites": [["Na", "4e", 0.0835, 0.0228, 0.3164], ["Na", "4e", 0.4171, 0.5361, 0.149], ["Sr", "4e", 0.2491, 0.5611, 0.458], ["Co", "2a", 0, 0, 0], ["Co", "2b", 0.5, 0, 0], ["V", "4e", 0.1348, 0.0193, 0.6478], ["V", "4e", 0.365, 0.0387, 0.315], ["O", "4e", 0.0733, 0.0092, 0.8047], ["O", "4e", 0.0832, 0.6909, 0.037], ["O", "4e", 0.1201, 0.1878, 0.0832], ["O", "4e", 0.2463, 0.0332, 0.3634], ["O", "4e", 0.2519, 0.5599, 0.1816], ["O", "4e", 0.3823, 0.0037, 0.1367], ["O", "4e", 0.4154, 0.1879, 0.8638], ["O", "4e", 0.4252, 0.6871, 0.9054]], "relaxed_in": "r²SCAN+U (U = 2.3 eV on Co and 1 eV on V)", "starting_structure": "a measured one from the Crystallography Open Database"}, "values": {"refractive_index_at_long_wavelengths": 1.98, "electronic_permittivity": 3.93, "refractive_index_at_589_nm": 2.04, "birefringence_at_long_wavelengths": 0.009, "birefringence_at_589_nm": 0.006, "abbe_number": 22, "onset_of_direct_absorption_at_1_per_μm_eV": 4.05, "onset_above_band_gap_eV": 0.26, "onset_of_direct_absorption_at_10_per_μm_eV": 4.45, "direct_absorption_at_589_nm_per_μm": 0, "efficiency_of_an_ideal_solar_cell_0.5_μm_thick_by_direct_absorption_percent": 0.0}, "ground_state": {"method": "r²SCAN+U", "program": "dft", "energy_above_hull_meV_per_atom": 0, "magnetic_order": "ferromagnetic", "kind_of_order_is_decided_in_this_method": false}, "notes_on_the_results": {"notes": ["Every transition is moved up by 0.87 eV, which makes the least direct gap 3.83 eV, as in HSE06. The band gap in HSE06 is 3.78 eV, and without phonons nothing is absorbed between the two.", "The transition across r²SCAN+U's least direct gap, at Γ, is forbidden or nearly so: its Kane energy 2|p|²/m is under 0.01 eV. The first transition at that point whose mean Kane energy is 1 eV or more lies 0.95 eV higher.", "Some polarisation reaches 1 per μm at 4.02 eV, and at 4.23 eV all of them do, a spread of 0.20 eV. The first polarisation lies at 18° from c and the last nearly perpendicular to the bc plane, 78° apart.", "Up to 11 eV, the mean ε₂, smoothed by 0.1 eV, has peaks of 1.8 at 4.7 eV, 4.9 at 5.5 eV and 4.9 at 7.0 eV.", "The remaining notes are on the crystal's structure and ground state.", "The magnetic order is undecided, since the lowest states are too close to rank with confidence."]}, "run_times": {"this_property": ["HSE06 single point with band energies (56 atoms, 8 k-points, bands at 4 k-points, spin-polarised): 2.8 min on 32 vCPUs (Intel Xeon).", "r²SCAN+U single point with independent-particle optics (56 atoms, 60 k-points, 30-point k-mesh for the optics, 481 bands, k·p interpolation between the k-points, spin-polarised): 3.6 min on 16 vCPUs (AMD EPYC).", "r²SCAN+U single point with independent-particle optics (56 atoms, 60 k-points, 1 k-point for the optics, 165 empty bands, spin-polarised): 5.7 min on 16 vCPUs (Intel Xeon).", "Together these used 4.0 vCPU-hours."]}}